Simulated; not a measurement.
{"formula": "V6NiRu", "space_group": "Pm-3", "property": "electric field gradients and quadrupole couplings", "method": {"name": "r²SCAN", "program": "dft", "known_error": "In our tests on 74 crystals, 83 quadrupole couplings of various elements lay typically 10% from the measured ones, and within 25% four times in five, though small ones can be far off."}, "notes": ["The gradients are for atoms at rest. Vzz is the tensor's principal value of largest size. A coupling is the size of eQVzz/h, for the isotope's tabulated quadrupole moment Q (Stone, IAEA, INDC(NDS)-0833, 2021)."], "caution": "Some of these results are doubtful; see the notes after them.", "structure": {"cell": {"a": 4.694}, "sites": [["V", "6f", 0.2481, 0, 0.5], ["Ni", "1a", 0, 0, 0], ["Ru", "1b", 0.5, 0.5, 0.5]], "relaxed_in": "r²SCAN", "starting_structure": "a calculated one, made by putting other elements into a structure from the Materials Project or the Crystallography Open Database and relaxing it with the learned potential PET-OMat"}, "values": {"sites": {"V": {"Vzz_1e21_V_per_m2": -3.09, "asymmetry": 0.92, "Vzz_axis": "along ⟨100⟩", "isotope": "51V", "quadrupole_coupling_size_MHz": 3.89, "highest_NQR_line_MHz": 0.758}, "Ni": {"Vzz_1e21_V_per_m2": 0.0}, "Ru": {"Vzz_1e21_V_per_m2": 0.0}}}, "ground_state": {"method": "r²SCAN", "program": "dft", "energy_above_hull_meV_per_atom": 24, "magnetic_order": "none"}, "notes_on_the_results": {"notes": ["By Löwdin's projections, V's d orbitals hold 4.00 electrons, and dxy + dx²−y² − (dxz + dyz)/2 − dz² is +0.14, with z along the axis of Vzz. These counts move charge from anions to cations, so they compare only between sites with like neighbours, and to about 0.03 electron. A positive imbalance makes Vzz more positive, but uneven p orbitals, which aren't counted, often outweigh it.", "Where the asymmetry is near 1, Vzz's sign and axis say little."]}, "run_times": {"this_property": ["r²SCAN single point with electric field gradients (8 atoms, 4,000 k-points): 13 s on 16 vCPUs (AMD EPYC).", "r²SCAN single point with electric field gradients (8 atoms, 2,000 k-points): 20 s on 4 vCPUs (AMD EPYC).", "r²SCAN single point (8 atoms, 864 k-points): 15 s on 4 vCPUs (AMD EPYC).", "Together these used 5.8 vCPU-minutes."]}}